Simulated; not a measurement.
{"formula": "Rh4Zn2AlSn", "space_group": "P4/mmm", "property": "Mössbauer parameters", "of": {"nucleus": "119Sn"}, "method": {"name": "r²SCAN", "program": "dft", "known_error": "In our tests its isomer shifts missed 27 measured ones by 0.12 mm/s on average, and its splittings were typically a quarter off, and too large for tin(II)."}, "notes": ["The parameters are for atoms at rest. Velocities are for the γ ray of 23.87 keV. The splitting has the sign of eQVzz, for the excited level's tabulated quadrupole moment Q of −132 mb (Stone, IAEA, INDC(NDS)-0833, 2021).", "The isomer shift is against CaSnO₃ or SnO₂, from the density at the nucleus by a straight line that is fitted to the measured shifts of 27 sites. How well it ranks similar crystals hasn't been tested.", "Spin–orbit coupling is left out, which can move the gradients at and beside Sn. In our tests it moved some heavy elements' by next to nothing, and Bi's in Bi₂Se₃ by over half."], "structure": {"cell": {"a": 4.298, "c": 6.091}, "sites": [["Rh", "4i", 0, 0.5, 0.2583], ["Zn", "1a", 0, 0, 0], ["Zn", "1d", 0.5, 0.5, 0.5], ["Al", "1b", 0, 0, 0.5], ["Sn", "1c", 0.5, 0.5, 0]], "relaxed_in": "r²SCAN", "starting_structure": "a calculated one from the Open Quantum Materials Database"}, "values": {"sites": {"Sn": {"isomer_shift_mm_per_s": 1.24, "quadrupole_splitting_mm_per_s": -0.06, "Vzz_1e21_V_per_m2": 0.75, "asymmetry": 0, "Vzz_axis": "along c"}}}, "ground_state": {"method": "r²SCAN", "program": "dft", "energy_above_hull_meV_per_atom": 6, "magnetic_order": "none"}, "notes_on_the_results": {"notes": ["By Löwdin's projections, Sn's valence shell holds 1.32 s and 2.92 p electrons, of which the p orbital along the axis of Vzz holds 0.95 electrons, and the two across it 0.98 each on average. These counts move charge from anions to cations, so they compare only between sites with like neighbours, and to about 0.03 electron. In our tests an imbalance of under 0.2 electron followed the gradient poorly. In a few test crystals an s electron was worth about +3.6 mm/s of shift, and a p electron −0.4."]}, "run_times": {"this_property": ["r²SCAN single point with electric field gradients (8 atoms, 3,528 k-points): 15 s on 16 vCPUs (AMD EPYC).", "r²SCAN single point with electric field gradients (8 atoms, 1,694 k-points): 25 s on 4 vCPUs (AMD EPYC).", "r²SCAN single point (8 atoms, 768 k-points): 17 s on 4 vCPUs (AMD EPYC).", "Together these used 6.8 vCPU-minutes."]}}